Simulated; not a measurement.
{"formula": "SiO2", "space_group": "C2/m", "property": "surface energy and band edges", "of": {"face": "(1 0 0)", "terminations": ["2 O, with 2 Si at 1.58 Å beneath it as cut", "2 O, with 2 O at 0.59 Å and 2 Si at 1.58 Å beneath it as cut"]}, "method": {"name": "r²SCAN on a slab", "program": "dft"}, "notes": ["The cut isn't flat, but goes round some atoms.", "The cut breaks 4.4 Si–O (1.60 to 1.62 Å) bonds per nm², for the two new faces together.", "The slab's two sides differ, so its energy and stress are their means, and any pair of numbers is in the order of the terminations.", "The slab is bare and stoichiometric. A learned potential (PET-OMat) chose its cut.", "The remaining notes are on the crystal's structure and ground state.", "A real form can lie above another if it is made at high pressure or temperature. DFT can also misrank two forms, as r²SCAN puts rutile above anatase, and hcp Co above bcc.", "The gap in r²SCAN is typically 20 to 30% too narrow, by our tests."], "caution": "Some of these results are doubtful; see the notes after them.", "structure": {"cell": {"a": 10.447, "b": 15.105, "c": 8.938, "beta": 105.59}, "sites": [["Si", "8j", 0.0976, 0.1023, 0.3108], ["Si", "8j", 0.148, 0.2557, 0.1051], ["Si", "8j", 0.1958, 0.1025, 0.6702], ["O", "4e", 0.25, 0.25, 0], ["O", "4g", 0, 0.2745, 0], ["O", "4i", 0.1197, 0, 0.2728], ["O", "4i", 0.2373, 0, 0.7037], ["O", "8j", 0.0591, 0.122, 0.7166], ["O", "8j", 0.1541, 0.163, 0.1961], ["O", "8j", 0.1761, 0.1241, 0.4886], ["O", "8j", 0.1886, 0.3358, 0.228]], "relaxed_in": "r²SCAN", "starting_structure": "a measured one from the Crystallography Open Database", "slab": {"atoms": 144, "thickness_A": 20.1, "surface_cell": {"a": 8.94, "b": 15.1, "gamma": 90.0}}}, "values": {"mean_surface_energy_J_per_m2": null, "ionisation_energy_eV": null, "electron_affinity_eV": null}, "ground_state": {"method": "r²SCAN", "program": "dft", "energy_above_hull_meV_per_atom": 21, "magnetic_order": "none"}, "notes_on_the_results": {"notes": ["As cut, the slab has an electric field inside, from a polar cut or from charge that passes between its sides, and it wasn't relaxed. Another termination of this face needn't have one. Such a field tilts a slab's levels, and makes its energy depend on its thickness. So its figures are unreliable, and none is given as a value.", "The remaining notes are on the crystal's structure and ground state.", "The crystal lies 21 meV per atom above another structure of this formula, a measured one (COD 9005017) in space group P3_221."], "on_the_method": {"known_error": "None applies, since it gives no value."}}, "run_times": {"this_property": ["The learned potential PET-OMat, first guess at the structure, which DFT may not use (36 atoms): 13 s on 4 vCPUs (Intel Xeon).", "The learned potential PET-OMat, screening and relaxations of candidate slabs, 4 runs (at most 128 atoms): from 2.0 min (1 face) to 19 min (14 faces) on 16 vCPUs, summing to 27 min.", "r²SCAN single point, 17 runs: from 6 s (36 atoms, 3×3×3 k-mesh) to 5.8 min (144 atoms, 28 k-points, cell with vacuum) on 16 vCPUs, summing to 29 min.", "r²SCAN relaxation in a fixed cell, 7 runs (cell with vacuum): from 57 s (108 atoms, 4 k-points, 9 steps) to 8.2 min (108 atoms, 20 k-points, 17 steps) on 16 vCPUs, summing to 19 min.", "r²SCAN single point with band energies, 3 runs (cell with vacuum): from 64 s (108 atoms, 9 k-points, bands at 10 k-points) to 5.0 min (108 atoms, 42 k-points, bands at 17 k-points) on 16 vCPUs (AMD EPYC), summing to 9.0 min.", "r²SCAN single point with band energies, 2 runs (36 atoms, bands at 1 k-point): 19 s (8 k-points) and 24 s (12 k-points) on 4 vCPUs (Intel Xeon).", "HSE06 single point with band energies (36 atoms, 8 k-points, bands at 1 k-point): 14 s on 16 vCPUs (AMD EPYC).", "HSE06 single point (72 atoms, 4 k-points, cell with vacuum): 50 s on 16 vCPUs (AMD EPYC).", "Together these used 23 vCPU-hours.", "These runs were for 4 cuts of its faces together."]}}